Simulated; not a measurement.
{"formula": "UHSe2", "space_group": "R3m", "property": "one free layer's structure and bands, and the energy to peel it off the crystal", "method": {"name": "r²SCAN+rVV10, with HSE06 for the gap that is marked so", "program": "dft", "known_error": "Layers with moments or a Hubbard U are all but untested against measurement, and in our tests of r²SCAN+rVV10 on others its exfoliation energies lay within the wide scatter of measurements for three crystals and 35% under the one measurement for a fourth, the gaps of 11 monolayers were on average a fifth narrower than tunnelling spectra give on a substrate (which itself narrows them), and the ionisation energies of three dichalcogenides were within 0.15 eV of the usual values on a substrate, so that with the narrow gaps their affinities came out 0.4 to 0.6 eV too large, while wide-gap BN's ionisation energy was 1.5 eV too small. Those tests were all without HSE06."}, "notes": ["The f electrons may fill other orbitals in each run in HSE06 or with spin–orbit coupling, which isn't checked, so those gaps are less sure.", "The layer's other figures leave out spin–orbit coupling.", "The free layer keeps the order of spins that it has within the crystal, though the crystal as a whole is antiferromagnetic, and no other was tried.", "With f moments and little or no gap, the free layer can settle with other f orbitals filled than the crystal has, which isn't checked directly, and which probably made an exfoliation energy about 75% too large in one test.", "The shortest contact between the crystal's layers is Se–Se.", "The layer was relaxed with about 14 Å of vacuum between its images, keeping its symmetry, and wasn't tested for distortions or unstable vibrations. Its cell is converged to about 0.3% by its stress, with any steps made between relaxations in fixed cells.", "The space group and the ground state are the bulk crystal's, as are the sizes of the errors in the later notes, though their warnings about the method hold for the layer too.", "The remaining notes are on the crystal's structure and ground state.", "A partly filled 5f shell has several states in r²SCAN, and a calculation can end in one that is up to 0.1 eV per atom above the lowest, with another gap and another ranking of the magnetic orders.", "The ground state's moments on uranium are the spins alone, without the orbital moments that spin–orbit coupling brings. The real moments on uranium, and their order, may be quite different, or they may vanish.", "r²SCAN puts the filled 5f levels of uranium too high and the empty ones too low, so the real gap may be much wider than r²SCAN's.", "With spin–orbit coupling a gap in r²SCAN+rVV10 is usually too narrow, so it needn't be nearer the real one than the gap without.", "r²SCAN+rVV10 can choose the wrong magnetic order, or give one to a crystal that really has none."], "caution": "Some of these results are doubtful; see the notes after them.", "structure": {"free_layer": {"layer_group_in_its_standard_setting": "p-6m2", "cell": {"a": 3.808, "b": 3.808, "gamma": 120.0}, "columns": ["element", "x", "y", "height_Å", "moment_within_its_sphere_μB"], "atoms": [["U", 0.6667, 0.3333, 0.0, 0.98], ["H", 0.3333, 0.6667, 0.0, 0.01], ["Se", 0.0, 0.0, -1.767, -0.1], ["Se", 0.0, 0.0, 1.767, -0.1]], "relaxed_in": "r²SCAN+rVV10"}, "bulk_crystal": {"cell": {"a": 3.808, "c": 19.804}, "sites": [["U", "3a", 0, 0, 0], ["H", "3a", 0, 0, 0.3334], ["Se", "3a", 0, 0, 0.5773], ["Se", "3a", 0, 0, 0.7559]], "relaxed_in": "r²SCAN+rVV10", "starting_structure": "a calculated one from the Alexandria database"}}, "values": {"exfoliation_energy_meV_per_Å2": 20.2, "exfoliation_energy_meV_per_atom": 63, "layer_band_gap_eV": 0.25, "layer_gap_is_direct": false, "layer_least_direct_gap_within_one_spin_eV": 0.49, "layer_valence_top_at": "Γ", "layer_conduction_bottom_at": "K", "layer_band_gap_hse06_eV": 1.88, "layer_band_gap_with_spin_orbit_eV": 0.0, "layer_ionisation_energy_eV": 5.96, "layer_electron_affinity_eV": 5.71, "layer_magnetic_order": "ferromagnetic", "layer_net_moment_μB_per_formula_unit": 1.0, "layer_thickness_between_outermost_nuclei_Å": 3.53, "layer_strain_when_freed_percent": 0.0, "layer_spacing_in_the_crystal_Å": 6.6, "shortest_contact_between_layers_Å": 3.77}, "ground_state": {"method": "r²SCAN+rVV10", "program": "dft", "energy_above_hull_meV_per_atom": 89, "magnetic_order": "antiferromagnetic", "kind_of_order_is_decided_in_this_method": false}, "notes_on_the_results": {"notes": ["Where the edges lie is less sure than the gap, since other valleys may come close.", "In HSE06, by the DFT code, at the same positions and without spin–orbit coupling, the layer's gap is 1.88 eV. The crystal's gap in HSE06 is 1.82 eV.", "In the DFT code's r²SCAN+rVV10, the layer's gap is none, or under 0.05 eV, with spin–orbit coupling and 0.25 eV without. The run with the coupling was started with the spins along the layer's normal. The coupling may have inverted the bands, which wasn't tested.", "The remaining notes are on the crystal's structure and ground state.", "The magnetic order is undecided, since the lowest states are too close to rank with confidence."]}, "run_times": {"this_property": ["r²SCAN+rVV10 single point, 3 runs (spin-polarised): from 14 s (4 atoms, 64 k-points, cell with vacuum) to 35 s (8 atoms, 192 k-points) on 4 vCPUs (Intel Xeon), summing to 65 s.", "r²SCAN+rVV10 single point (8 atoms, 192 k-points, spin-polarised): 25 s on 16 vCPUs (AMD EPYC).", "r²SCAN+rVV10 relaxation in a fixed cell, 2 runs (4 atoms, 64 k-points, spin-polarised, cell with vacuum): 14 s (3 steps) and 18 s (4 steps) on 4 vCPUs (Intel Xeon).", "r²SCAN+rVV10 single point with band energies, 5 runs (4 atoms, spin-polarised, cell with vacuum): from 21 s (64 k-points, bands at 33 k-points) to 26 s (64 k-points, bands at 69 k-points) on 4 vCPUs (Intel Xeon), summing to 1.9 min.", "HSE06 single point with band energies, 4 runs (spin-polarised): from 62 s (4 atoms, 72 k-points, bands at 1 k-point, cell with vacuum) to 5.1 min (8 atoms, 49 k-points, bands at 3 k-points) on 16 vCPUs, summing to 12 min.", "PBEsol+U single point, 4 runs (16 k-points, spin-polarised): from 6 s (8 atoms) to 9 s (4 atoms, cell with vacuum) on 4 vCPUs, summing to 29 s.", "PBEsol+U search for the lowest filling of the orbitals, 2 runs (16 k-points, spin-polarised, light settings): 50 s (4 atoms, cell with vacuum) and 74 s (8 atoms) on 4 vCPUs.", "r²SCAN+rVV10+SOC single point with band energies (4 atoms, 98 k-points, bands at 21 k-points, cell with vacuum): 13 s on 16 vCPUs (AMD EPYC).", "Together these used 3.8 vCPU-hours."]}}